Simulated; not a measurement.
{"formula": "Nd2O2S", "space_group": "P-3m1", "property": "effective masses", "method": {"name": "r²SCAN without spin–orbit coupling or phonons, as the bare bands' conductivity masses, averaged over each edge's carriers at 300 K", "program": "Our DFT code and BoltzTraP2 26.3.1", "known_error": "We have no test with 4f electrons in the core, and in our tests against HSE06 with spin–orbit coupling, r²SCAN's mean masses were 8% off for the electrons of 12 semiconductors and 13% off for the holes of nine, which were mostly too light."}, "notes": ["A carrier's mass is the harmonic mean over directions.", "The distance to the next band is the least at one k-point, among the states within 0.1 eV of the edge.", "Real 4f levels, which are left out, can lie within the gap, and then take the place of a band edge.", "The remaining notes are on the crystal's structure and ground state.", "Nd is calculated as trivalent, with its 4f electrons held in the core, so their moment and levels are left out. Its PAW file is pslibrary's, regenerated with an added f projector that was set by agreement with VASP.", "The gap in r²SCAN is usually too narrow, but the 4f levels that are left out, above all Pr's and Tb's, can really lie inside a wide gap, and make the real one narrower still."], "values": {"electron_mass_mₑ": 0.67, "electron_masses_by_direction_mₑ": {"in the ab plane": 0.6, "along c": 0.84}, "electron_density_of_states_mass_mₑ": 1.0, "effective_density_of_conduction_states_at_300_K_per_cm3": 2.7e+19, "conduction_bottom_at": "K", "distance_to_the_next_conduction_band_eV": 2.07, "hole_mass_mₑ": 1.3, "hole_masses_by_direction_mₑ": {"in the ab plane": 1.0, "along c": 3.4}, "hole_density_of_states_mass_mₑ": 2.8, "effective_density_of_valence_states_at_300_K_per_cm3": 1.2e+20, "valence_top_at": "A", "distance_to_the_next_valence_band_eV": 0.0}, "structure": {"cell": {"a": 3.971, "c": 6.836}, "sites": [["Nd", "2d", "1/3", "2/3", 0.2808], ["O", "2d", "1/3", "2/3", 0.629], ["S", "1a", 0, 0, 0]], "relaxed_in": "r²SCAN", "starting_structure": "a measured one from the Crystallography Open Database"}, "ground_state": {"method": "r²SCAN", "program": "our DFT code", "energy_above_hull_meV_per_atom": 0, "magnetic_order_without_4f_moments": "none"}, "notes_on_the_results": {"notes": ["Two bands meet at the valence top."]}, "run_times": {"this_property": ["Our DFT code, r²SCAN single point with band energies, 6 runs (5 atoms, 144 k-points): from 5 s (bands at 152 k-points) to 9 s (bands at 320 k-points) on 4 vCPUs (AMD EPYC), summing to 40 s.", "BoltzTraP2, band interpolation and Boltzmann transport (5 atoms, 4 bands, 450 irreducible k-points): 42 s on 4 vCPUs (Intel Xeon).", "Together these used 5.5 vCPU-minutes."]}}